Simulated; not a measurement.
{"formula": "ScTeBr", "space_group": "Pmmn", "property": "Bader charges", "method": {"name": "r²SCAN+rVV10, with Bader's analysis of the density", "program": "our DFT code", "known_error": "In our tests on over 100 crystals, our DFT code's and VASP's mean charges of an element differed by 0.01 e in the median, and by about 0.3 e at most, in perchlorates, where our DFT code's match a calculation with all the electrons."}, "notes": ["A Bader charge is not an oxidation state: in a salt it's usually smaller, and in an alloy it also counts how the atoms share the space.", "Our own script averages the atoms' charges, and gives any maximum of the density on a bond between two like atoms of a non-metal or metalloid to those atoms.", "The values leave out spin–orbit coupling."], "caution": "The crystal's structure or ground state is in some doubt; see the notes after the results.", "values": {"mean_charges_e": {"Sc": 1.77, "Te": -1.09, "Br": -0.68}, "mean_basin_volumes_Å3": {"Sc": 11.3, "Te": 41.3, "Br": 38.1}}, "structure": {"origin_choice": 2, "cell": {"a": 3.949, "b": 5.808, "c": 7.923}, "sites": [["Sc", "2a", 0.25, 0.25, 0.1427], ["Te", "2b", 0.25, 0.75, 0.1273], ["Br", "2b", 0.25, 0.75, 0.631]], "relaxed_in": "r²SCAN+rVV10", "starting_structure": "a calculated one, made by putting other elements into a structure from the Materials Project or the Crystallography Open Database and relaxing it with the learned potential PET-OMat"}, "ground_state": {"method": "r²SCAN+rVV10", "program": "our DFT code", "energy_above_hull_meV_per_atom": 23, "magnetic_order": "none"}, "notes_on_the_results": {"notes": ["The remaining notes are on the crystal's structure and ground state.", "At its size, the gap in r²SCAN+rVV10 is typically 20 to 40% too narrow, by our tests, and can be under half the real one."]}, "run_times": {"this_property": ["Our DFT code, r²SCAN+rVV10 single point with Bader charges (6 atoms, 210 k-points): 32 s on 4 vCPUs (Intel Xeon)."]}}